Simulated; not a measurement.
{"formula": "UAm2N4", "space_group": "Pbam", "property": "band gap", "method": {"name": "HSE06, without phonons or spin–orbit coupling", "program": "our DFT code", "known_error": "We have no test on such magnets, and in our tests on four magnetic dioxides of actinides HSE06 missed the measured gap by 0.3 eV on average."}, "notes": ["The least direct gap is taken within one spin.", "With americium this gap may depend on the code: in our one test, of its diiodide, VASP's was 0.4 eV narrower than our DFT code's.", "HSE06's band edges were sought on its k-mesh, at points where the ground state's bands lie at or near their edges, and where its own levels pointed to a narrower gap. So a place that symmetry doesn't fix is usually taken from those bands, and is only rough.", "HSE06 with spin–orbit coupling isn't set up here for magnets.", "Spin–orbit coupling, which is left out, splits a partly filled f shell, and may change this gap markedly.", "Coordinates of k are in the reciprocal axes of the conventional cell.", "The remaining notes are on the crystal's structure and ground state.", "Nearly all the compounds of Am from which the hull is built are copies of like elements' compounds, so a missing competing phase is likelier than usual.", "The ground state's moments on americium are the spins alone, without the orbital moments that spin–orbit coupling brings. In trivalent americium, the usual kind, the orbital moment cancels the spin, so americium may really have no moment.", "r²SCAN can give a metal moments that are too large, or that the real one lacks, and can choose the wrong order."], "values": {"band_gap_eV": 0.96, "gap_type": "indirect", "valence_top_at": "near k = (0, 0, 0.33)", "conduction_bottom_at": "near k = (0.33, 0, 0)", "least_direct_gap_eV": 1.65, "least_direct_gap_at": "near k = (0.33, 0, 0)", "band_gap_with_spin_orbit_eV": null}, "structure": {"cell": {"a": 5.862, "b": 9.988, "c": 3.549}, "sites": [["U", "2a", 0, 0, 0], ["Am", "4h", 0.0575, 0.3242, 0.5], ["N", "4g", 0.1484, 0.8091, 0], ["N", "4h", 0.2288, 0.0397, 0.5]], "relaxed_in": "r²SCAN", "starting_structure": "a guess, made by putting other elements into another crystal's structure, with its cell estimated from like compounds, by learned potentials and a fit to DFT's volumes"}, "ground_state": {"method": "r²SCAN", "program": "our DFT code", "energy_above_hull_meV_per_atom": 0, "band_gap_eV": 0.0, "band_gap_with_spin_orbit_eV": 0.0, "magnetic_order": "ferromagnetic"}, "notes_on_the_results": {"notes": ["Both edges belong to the majority spin.", "The structure was relaxed as a metal's, since r²SCAN leaves it no gap.", "The remaining notes are on the crystal's structure and ground state.", "A partly filled 5f shell has several states in r²SCAN, and a calculation can end in one that is up to 0.1 eV per atom above the lowest, with another gap and another ranking of the magnetic orders. In our tests, r²SCAN's volumes for metals with moments on americium ran from 4 to 15% too large. In our tests against measurement, r²SCAN bound trivalent americium too weakly, by about 0.8 eV for each Am atom, and tetravalent by 0.4. So it can make americium divalent where it really isn't. In our tests against measurement, r²SCAN bound U₂N₃ too strongly, by 0.12 to 0.15 eV per atom, though it had UN's formation energy right.", "DFT can miss strong correlation in the 5f bands of uranium and americium, so the real states at the Fermi level may be quite different."]}, "run_times": {"this_property": ["Our DFT code, HSE06 single point with band energies, 2 runs (14 atoms, 72 k-points, bands at 14 k-points, spin-polarised): 24 to 25 min each on 16 vCPUs (Intel Xeon).", "Our DFT code, PBEsol+U single point, 2 runs (14 atoms, 18 k-points, spin-polarised): 40 s to 3.3 min each on 4 vCPUs (Intel Xeon).", "Our DFT code, PBEsol+U search for the lowest filling of the orbitals (14 atoms, 18 k-points, spin-polarised, light settings): 3.6 min on 4 vCPUs (Intel Xeon).", "Together these used 14 vCPU-hours."]}}